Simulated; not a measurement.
{"material": "TaSi₂ on AlGaN₂(0001)", "family": "contacts to nitride semiconductors", "design": {"semiconductor": "AlGaN2", "face": "(0001)", "contact": "TaSi2"}, "name": "TaSi₂ on AlGaN₂(0001)", "semiconductor": "AlGaN2", "semiconductor_face": "(0001)", "contact": "TaSi2", "contact_structure": "CrSi₂ type", "contact_space_group": "P6_222", "spin": "none, so any magnetic order is left out", "terminating_element": null, "segregated_element": null, "method": "Periodic cells of alternating semiconductor and contact, each with two interfaces and its own orientation of the contact, which takes the strain. The learned potential PET-MAD chose each cell's endings and arrangement. Our DFT code then relaxed all but the semiconductor's middle in r²SCAN (PAW, 480 eV). A barrier joins r²SCAN's Fermi level to the bulk's HSE06 band edges through the electrostatic potential in that middle, with spin–orbit coupling in the valence edge. It is the named face's, and the interface energy is the mean of that face's and the opposite one's. The interface energy is against the bulk semiconductor and the strained contact, whose strain energy is the learned potential's, at the chemical potentials given, which are in the middle of any range that is left free, and against the pure element for any added atoms. That with no reservoir has each cell at the potentials that favour it least, of those that the two crystals allow with the difference between the two mixed elements held as given. A relaxation has settled once its forces are under 0.12 eV/Å and the next step promises under 0.03 eV, or once they are under 0.35 eV/Å and two steps have gained under 0.03 eV.", "check_against_measurements": {"summary": "This method failed its comparison with measurements on such contacts. Against published electron barriers of 13 contacts on GaN and AlN, it was 1.16 eV off (root mean square), though studies of n-type and p-type layers differ by more than that among themselves. Within one study, the difference between two contacts was 1.00 eV off, which is worse than the 0.42 eV of predicting none. AlGaN₂, BN, most compounds and interface energies are unchecked. That comparison came before the search was made to favour stoichiometric faces, and a rerun of most of its cases was still worse than predicting none. The calculated gaps of GaN and AlN are 3.15 and 5.61 eV, against a measured 3.43 (Liu et al., MRS Proceedings) and 6.02 (Physical Review B 82, 075208, 2010). So these values are this method's, and aren't known to be a real contact's.", "properties": {}}, "notes": ["across this face the ordered alloy is a stack of pure planes, and each face is tried with only three of its four endings, so which parent compound's layer the contact meets, and a surplus of up to a plane, needn't be a preference", "on this polar face the barrier is rough, as the potential's slope in the semiconductor's middle is followed in a straight line to the face", "every interface is clean and at 0 K; the search lets the outer 3 to 4 Å of each crystal mix, which for a reactive metal can take up most or all of the contact, as that may be only 11 Å thick", "the search is short and can miss the lowest arrangement, and the barriers have no image lowering or band bending", "the k-mesh is shifted to leave out the zone's centre, so states at a band's very edge aren't sampled; a negative barrier means that the Fermi level lies in the band, and its size is rough", "VASP supplied the band edges' small steps from the k-mesh to the true extrema, and the spin–orbit shift", "the two mixed elements' chemical potentials differ as the energies of formation of AlN and GaN do, or as nearly as the contact allows", "in choosing the cells, any more or less N than a stoichiometric face has was priced at whichever end of the semiconductor's range of chemical potentials favours it least", "AlGaN₂ is an ordered crystal, which stands for the alloy with equal parts", "the search could add or remove outer atoms, so the element that meets the contact needn't be the one that usually ends this face"], "caution": "Some of these results are doubtful; see the notes after them.", "electron_barrier_eV": 1.36, "hole_barrier_eV": 2.83, "hse06_band_gap_eV": 4.18, "interface_energy_J_per_m2": 1.58, "interface_energy_with_no_reservoir_J_per_m2": 2.19, "values_are": "means over the cells", "cells_without_a_result": 0, "barrier_standard_error_eV": 0.19, "barrier_standard_error_is": "from the 0.27 eV by which such a contact's cells usually scatter", "chemical_potentials_against_the_elements_eV": {"Al": -2.6, "Ga": -0.65, "N": -0.65, "Ta": -0.69, "Si": -0.35}, "cells": [{"contact_face": "(0001)", "contact_strains_percent": [0.5, 0.5], "area_angstrom2": 60.0, "formula": "Al28Ga28N64Si52Ta25", "electron_barrier_eV": 1.38, "hole_barrier_eV": 2.8, "interface_energy_J_per_m2": 1.3, "rough_electron_barrier_at_the_opposite_face_eV": 1.11, "k_mesh": [4, 4, 1], "largest_force_eV_per_angstrom": 0.117, "relaxation_settled": true, "thickest_mixed_layer_angstrom": 0.7, "contact_atoms": 77, "contact_atoms_over_3.6_angstrom_from_the_semiconductors": 46, "structure_from_the_learned_potential": {"lattice_angstrom": [[-1.573, -8.172, 0.0], [6.291, -5.448, 0.0], [-3.833, -0.395, 40.827]], "species": ["Ta", "Si", "Si", "Ta", "Si", "Si", "Ta", "Si", "Si", "N", "N", "Ta", "Ta", "Ta", "Si", "Si", "Si", "Si", "N", "N", "N", "N", "N", "N", "N", "Ga", "Ga", "Ga", "Ga", "Ga", "Ga", "Ga", "N", "N", "N", "N", "N", "N", "N", "Al", "Al", "Al", "Al", "Al", "Al", "Al", "N", "N", "N", "N", "N", "N", "N", "Ga", "Ga", "Ga", "Ga", "Ga", "Ga", "Ga", "N", "N", "N", "N", "N", "N", "N", "Al", "Al", "Al", "Al", "Al", "Al", "Al", "N", "N", "N", "N", "N", "N", "N", "Ga", "Ga", "Ga", "Ga", "Ga", "Ga", "Ga", "N", "N", "N", "N", "N", "N", "N", "Al", "Al", "Al", "Al", "Al", "Al", "Al", "N", "N", "N", "N", "N", "N", "N", "Ga", "Ga", "Ga", "Ga", "Ga", "Ga", "Ga", "Al", "N", "N", "N", "N", "Al", "N", "N", "N", "Al", "Al", "Al", "Al", "Al", "N", "N", "N", "N", "N", "Si", "Si", "Si", "N", "Si", "Si", "Ta", "Si", "Si", "Si", "Si", "Si", "Ta", "Si", "Ta", "Ta", "Si", "Si", "Si", "Si", "Ta", "Ta", "Ta", "Si", "Si", "Si", "Ta", "Ta", "Ta", "Si", "Si", "Si", "Si", "Si", "Si", "Si", "Si", "Si", "Ta", "Ta", "Ta", "Si", "Si", "Si", "Si", "Si", "Si", "Ta", "Ta", "Ta", "Si", "Si", "Si", "Ta", "Ta", "Ta", "Si", "Si", "Si", "Si", "Si", "Si"], "cartesian_positions_angstrom": [[0.16, -1.834, -14.935], [3.717, -8.07, -14.916], [2.292, -3.691, -14.899], [3.238, -10.874, -14.834], [-0.477, -4.43, -14.804], [1.103, -9.04, -14.766], [1.597, -6.334, -14.742], [-0.918, -7.293, -14.717], [4.182, -5.52, -14.63], [4.418, -5.669, -12.844], [0.232, -1.692, -12.801], [4.813, -8.425, -12.702], [2.122, -2.498, -12.684], [-0.458, -5.743, -12.632], [1.98, -8.396, -12.365], [6.107, -5.479, -12.355], [2.847, -5.094, -12.282], [3.264, -10.587, -12.206], [-0.017, -5.495, -10.597], [1.635, -2.71, -10.575], [1.606, -8.168, -10.562], [4.736, -8.172, -10.566], [6.249, -5.452, -10.562], [3.079, -5.438, -10.509], [3.149, -10.893, -10.432], [0.04, -3.626, -9.941], [0.006, -9.086, -9.889], [4.672, -6.383, -9.876], [1.539, -6.37, -9.848], [4.72, -11.821, -9.813], [3.128, -3.619, -9.794], [3.192, -9.045, -9.796], [0.01, -3.637, -7.961], [-0.002, -9.072, -7.938], [4.711, -6.354, -7.928], [1.567, -6.362, -7.91], [4.72, -11.81, -7.894], [3.147, -9.076, -7.877], [3.15, -3.635, -7.874], [1.566, -2.722, -7.322], [4.735, -8.172, -7.319], [0.004, -5.439, -7.315], [6.288, -5.455, -7.312], [3.143, -5.456, -7.303], [1.565, -8.172, -7.302], [3.147, -10.896, -7.289], [3.146, -10.895, -5.422], [1.568, -8.172, -5.431], [-0.0, -5.443, -5.439], [4.724, -8.171, -5.441], [3.143, -5.452, -5.431], [1.568, -2.721, -5.443], [-0.002, -0.002, -5.439], [3.142, -3.632, -4.751], [-0.003, -9.081, -4.748], [4.721, -11.804, -4.75], [3.148, -9.076, -4.75], [1.569, -6.355, -4.748], [0.001, -3.63, -4.749], [4.718, -6.357, -4.749], [3.145, -3.632, -2.798], [0.0, -9.08, -2.798], [4.718, -11.804, -2.798], [3.145, -9.08, -2.798], [1.573, -6.356, -2.798], [0.0, -3.632, -2.798], [4.718, -6.356, -2.798], [3.145, -10.896, -2.226], [1.573, -8.172, -2.226], [0.0, -5.448, -2.226], [4.718, -8.172, -2.226], [3.145, -5.448, -2.226], [1.573, -2.724, -2.226], [0.0, 0.0, -2.226], [3.145, -10.896, -0.334], [1.573, -8.172, -0.334], [0.0, -5.448, -0.334], [4.718, -8.172, -0.334], [3.145, -5.448, -0.334], [1.573, -2.724, -0.334], [0.0, 0.0, -0.334], [3.145, -3.632, 0.334], [0.0, -9.08, 0.334], [4.718, -11.804, 0.334], [3.145, -9.08, 0.334], [1.573, -6.356, 0.334], [0.0, -3.632, 0.334], [4.718, -6.356, 0.334], [3.145, -3.632, 2.3], [0.0, -9.08, 2.3], [4.718, -11.804, 2.3], [3.145, -9.08, 2.3], [1.573, -6.356, 2.3], [0.0, -3.632, 2.3], [4.718, -6.356, 2.3], [3.145, -10.896, 2.872], [1.573, -8.172, 2.872], [0.0, -5.448, 2.872], [4.718, -8.172, 2.872], [3.145, -5.448, 2.872], [1.573, -2.724, 2.872], [0.0, 0.0, 2.872], [3.137, -10.889, 4.765], [1.565, -8.164, 4.799], [0.01, -5.451, 4.771], [4.711, -8.176, 4.772], [3.141, -5.46, 4.77], [1.571, -2.717, 4.771], [0.01, 0.007, 4.774], [3.143, -3.642, 5.406], [-0.005, -9.085, 5.438], [4.714, -11.787, 5.415], [3.14, -9.082, 5.427], [1.573, -6.346, 5.445], [-0.0, -3.635, 5.406], [4.728, -6.352, 5.407], [1.569, -2.794, 7.942], [3.136, -3.673, 7.352], [4.753, -6.352, 7.362], [4.708, -11.76, 7.36], [-0.005, -3.642, 7.363], [1.568, -8.177, 7.937], [3.132, -9.072, 7.432], [0.004, -9.106, 7.468], [1.574, -6.342, 7.51], [4.736, -8.162, 7.912], [3.219, -5.463, 7.962], [4.729, -13.576, 7.961], [3.106, -10.905, 7.967], [-0.05, -5.42, 7.982], [4.895, -8.148, 9.762], [4.674, -13.186, 9.764], [2.757, -11.082, 9.796], [3.568, -5.632, 9.937], [-0.143, -5.228, 9.935], [4.792, -4.42, 10.502], [-0.098, -3.512, 10.522], [1.345, -10.507, 10.572], [1.525, -3.137, 9.848], [3.969, -7.185, 10.785], [-0.699, -6.724, 10.816], [1.724, -5.496, 10.875], [1.355, -8.112, 10.736], [4.571, -9.553, 12.927], [5.25, -6.706, 12.88], [-0.113, -8.658, 12.863], [2.052, -10.342, 12.905], [0.922, -3.175, 12.952], [3.164, -4.88, 12.932], [2.594, -7.633, 12.981], [4.14, -12.209, 13.026], [0.381, -5.817, 13.032], [5.363, -5.432, 15.145], [0.644, -4.497, 15.133], [2.206, -9.045, 15.133], [0.165, -7.24, 15.121], [3.334, -3.571, 15.128], [4.895, -8.114, 15.118], [2.864, -6.259, 15.125], [4.425, -10.797, 15.145], [1.29, -1.763, 15.118], [0.177, -0.865, 17.31], [1.747, -5.398, 17.302], [3.321, -9.934, 17.312], [1.211, -8.184, 17.313], [4.362, -4.55, 17.311], [-0.363, -3.641, 17.306], [-0.859, -6.246, 17.306], [2.288, -2.609, 17.31], [3.856, -7.146, 17.306], [0.386, -5.809, 19.479], [1.961, -10.353, 19.486], [5.106, -6.716, 19.486], [2.535, -7.665, 19.485], [4.109, -12.208, 19.488], [0.964, -3.136, 19.486], [-0.041, -8.624, 19.487], [3.112, -4.987, 19.486], [4.684, -9.526, 19.484], [5.346, -5.408, 21.664], [0.663, -4.537, 21.675], [2.221, -9.049, 21.646], [0.17, -7.219, 21.652], [3.326, -3.582, 21.671], [4.908, -8.129, 21.659], [2.849, -6.272, 21.678], [4.441, -10.827, 21.667], [1.294, -1.755, 21.663], [0.176, -0.857, 23.82], [1.748, -5.421, 23.924], [3.322, -9.908, 23.827], [1.208, -8.176, 23.796], [4.365, -4.528, 23.885], [-0.319, -3.645, 23.832], [-0.893, -6.241, 23.834], [2.294, -2.614, 23.855], [3.914, -7.132, 23.804]]}, "structure_relaxed_in_r2scan": {"lattice_angstrom": [[-1.573, -8.172, 0.0], [6.291, -5.448, 0.0], [-3.806, -0.372, 40.81]], "species": ["Ta", "Si", "Si", "Ta", "Si", "Si", "Ta", "Si", "Si", "N", "N", "Ta", "Ta", "Ta", "Si", "Si", "Si", "Si", "N", "N", "N", "N", "N", "N", "N", "Ga", "Ga", "Ga", "Ga", "Ga", "Ga", "Ga", "N", "N", "N", "N", "N", "N", "N", "Al", "Al", "Al", "Al", "Al", "Al", "Al", "N", "N", "N", "N", "N", "N", "N", "Ga", "Ga", "Ga", "Ga", "Ga", "Ga", "Ga", "N", "N", "N", "N", "N", "N", "N", "Al", "Al", "Al", "Al", "Al", "Al", "Al", "N", "N", "N", "N", "N", "N", "N", "Ga", "Ga", "Ga", "Ga", "Ga", "Ga", "Ga", "N", "N", "N", "N", "N", "N", "N", "Al", "Al", "Al", "Al", "Al", "Al", "Al", "N", "N", "N", "N", "N", "N", "N", "Ga", "Ga", "Ga", "Ga", "Ga", "Ga", "Ga", "Al", "N", "N", "N", "N", "Al", "N", "N", "N", "Al", "Al", "Al", "Al", "Al", "N", "N", "N", "N", "N", "Si", "Si", "Si", "N", "Si", "Si", "Ta", "Si", "Si", "Si", "Si", "Si", "Ta", "Si", "Ta", "Ta", "Si", "Si", "Si", "Si", "Ta", "Ta", "Ta", "Si", "Si", "Si", "Ta", "Ta", "Ta", "Si", "Si", "Si", "Si", "Si", "Si", "Si", "Si", "Si", "Ta", "Ta", "Ta", "Si", "Si", "Si", "Si", "Si", "Si", "Ta", "Ta", "Ta", "Si", "Si", "Si", "Ta", "Ta", "Ta", "Si", "Si", "Si", "Si", "Si", "Si"], "cartesian_positions_angstrom": [[0.121, -1.847, -14.89], [3.688, -8.078, -14.847], [2.282, -3.722, -14.829], [3.218, -10.84, -14.812], [-0.439, -4.469, -14.759], [1.074, -9.063, -14.728], [1.595, -6.358, -14.719], [-0.923, -7.29, -14.639], [4.158, -5.582, -14.634], [4.419, -5.544, -12.874], [0.189, -1.738, -12.718], [4.851, -8.546, -12.712], [2.097, -2.465, -12.677], [-0.492, -5.73, -12.582], [2.034, -8.458, -12.378], [6.091, -5.48, -12.364], [2.848, -5.035, -12.315], [3.22, -10.649, -12.167], [-0.016, -5.488, -10.548], [1.636, -2.7, -10.519], [1.626, -8.157, -10.555], [4.735, -8.182, -10.536], [6.248, -5.453, -10.549], [3.087, -5.413, -10.524], [3.142, -10.887, -10.373], [0.042, -3.617, -9.939], [0.012, -9.072, -9.901], [4.671, -6.384, -9.899], [1.556, -6.362, -9.869], [4.716, -11.821, -9.815], [3.123, -3.616, -9.785], [3.191, -9.039, -9.786], [0.009, -3.633, -7.929], [0.0, -9.066, -7.922], [4.708, -6.353, -7.921], [1.57, -6.357, -7.905], [4.722, -11.81, -7.874], [3.147, -9.072, -7.851], [3.148, -3.636, -7.847], [1.566, -2.718, -7.326], [4.735, -8.169, -7.323], [0.006, -5.438, -7.322], [6.287, -5.455, -7.32], [3.143, -5.456, -7.307], [1.565, -8.166, -7.308], [3.148, -10.896, -7.293], [3.148, -10.895, -5.41], [1.568, -8.17, -5.42], [0.002, -5.444, -5.428], [4.725, -8.169, -5.429], [3.145, -5.453, -5.419], [1.57, -2.719, -5.431], [-0.002, -0.003, -5.429], [3.142, -3.632, -4.76], [-0.002, -9.08, -4.756], [4.722, -11.805, -4.758], [3.148, -9.075, -4.76], [1.57, -6.355, -4.755], [0.002, -3.63, -4.758], [4.719, -6.357, -4.756], [3.145, -3.632, -2.798], [0.0, -9.08, -2.798], [4.718, -11.804, -2.798], [3.145, -9.08, -2.798], [1.573, -6.356, -2.798], [0.0, -3.632, -2.798], [4.718, -6.356, -2.798], [3.145, -10.896, -2.226], [1.573, -8.172, -2.226], [0.0, -5.448, -2.226], [4.718, -8.172, -2.226], [3.145, -5.448, -2.226], [1.573, -2.724, -2.226], [0.0, 0.0, -2.226], [3.145, -10.896, -0.334], [1.573, -8.172, -0.334], [0.0, -5.448, -0.334], [4.718, -8.172, -0.334], [3.145, -5.448, -0.334], [1.573, -2.724, -0.334], [0.0, 0.0, -0.334], [3.145, -3.632, 0.334], [0.0, -9.08, 0.334], [4.718, -11.804, 0.334], [3.145, -9.08, 0.334], [1.573, -6.356, 0.334], [0.0, -3.632, 0.334], [4.718, -6.356, 0.334], [3.145, -3.632, 2.3], [0.0, -9.08, 2.3], [4.718, -11.804, 2.3], [3.145, -9.08, 2.3], [1.573, -6.356, 2.3], [0.0, -3.632, 2.3], [4.718, -6.356, 2.3], [3.145, -10.896, 2.872], [1.573, -8.172, 2.872], [0.0, -5.448, 2.872], [4.718, -8.172, 2.872], [3.145, -5.448, 2.872], [1.573, -2.724, 2.872], [0.0, 0.0, 2.872], [3.132, -10.891, 4.757], [1.562, -8.167, 4.792], [0.009, -5.457, 4.763], [4.704, -8.182, 4.764], [3.137, -5.468, 4.761], [1.566, -2.72, 4.762], [0.01, 0.001, 4.768], [3.138, -3.649, 5.406], [-0.002, -9.09, 5.456], [4.708, -11.79, 5.416], [3.131, -9.085, 5.444], [1.57, -6.354, 5.464], [-0.006, -3.64, 5.405], [4.725, -6.358, 5.408], [1.557, -2.823, 7.952], [3.128, -3.684, 7.337], [4.747, -6.362, 7.351], [4.692, -11.77, 7.349], [-0.021, -3.65, 7.347], [1.558, -8.184, 8.019], [3.12, -9.078, 7.429], [0.003, -9.125, 7.463], [1.567, -6.346, 7.504], [4.726, -8.17, 7.92], [3.22, -5.469, 7.973], [4.725, -13.59, 7.962], [3.091, -10.913, 7.984], [-0.067, -5.425, 7.984], [4.876, -8.139, 9.755], [4.684, -13.179, 9.74], [2.7, -11.112, 9.787], [3.589, -5.647, 9.931], [-0.188, -5.227, 9.913], [4.811, -4.423, 10.514], [-0.143, -3.522, 10.538], [1.301, -10.56, 10.612], [1.509, -3.224, 9.845], [3.946, -7.185, 10.794], [-0.686, -6.732, 10.805], [1.704, -5.503, 10.821], [1.348, -8.158, 10.738], [4.58, -9.531, 12.914], [5.3, -6.684, 12.85], [-0.11, -8.63, 12.81], [2.087, -10.33, 12.881], [0.966, -3.157, 12.954], [3.164, -4.872, 12.899], [2.604, -7.63, 12.981], [4.148, -12.204, 13.009], [0.393, -5.78, 13.005], [5.367, -5.413, 15.115], [0.647, -4.488, 15.117], [2.221, -9.047, 15.115], [0.215, -7.212, 15.109], [3.334, -3.561, 15.133], [4.905, -8.101, 15.098], [2.912, -6.24, 15.105], [4.462, -10.796, 15.122], [1.325, -1.726, 15.101], [0.198, -0.846, 17.293], [1.775, -5.38, 17.28], [3.347, -9.917, 17.293], [1.248, -8.17, 17.297], [4.4, -4.54, 17.296], [-0.332, -3.621, 17.293], [-0.844, -6.226, 17.293], [2.292, -2.588, 17.297], [3.878, -7.138, 17.291], [0.409, -5.781, 19.478], [1.982, -10.332, 19.478], [5.126, -6.696, 19.476], [2.559, -7.65, 19.482], [4.139, -12.192, 19.49], [0.985, -3.119, 19.486], [-0.009, -8.614, 19.477], [3.139, -4.978, 19.478], [4.715, -9.522, 19.478], [5.366, -5.4, 21.666], [0.678, -4.508, 21.689], [2.224, -9.036, 21.65], [0.186, -7.199, 21.648], [3.347, -3.566, 21.659], [4.932, -8.108, 21.656], [2.874, -6.264, 21.682], [4.464, -10.81, 21.668], [1.327, -1.74, 21.667], [0.184, -0.867, 23.835], [1.748, -5.413, 23.934], [3.343, -9.906, 23.826], [1.223, -8.187, 23.807], [4.361, -4.535, 23.895], [-0.326, -3.65, 23.851], [-0.892, -6.235, 23.837], [2.33, -2.591, 23.875], [3.89, -7.122, 23.815]]}}, {"contact_face": "(0001)", "contact_strains_percent": [0.5, 0.5], "area_angstrom2": 60.0, "formula": "Al28Ga28N61Si52Ta26", "electron_barrier_eV": 1.34, "hole_barrier_eV": 2.85, "interface_energy_J_per_m2": 1.87, "rough_electron_barrier_at_the_opposite_face_eV": 0.83, "k_mesh": [4, 4, 1], "largest_force_eV_per_angstrom": 0.085, "relaxation_settled": true, "thickest_mixed_layer_angstrom": 0.0, "contact_atoms": 78, "contact_atoms_over_3.6_angstrom_from_the_semiconductors": 58, "structure_from_the_learned_potential": {"lattice_angstrom": [[-1.573, 8.172, 0.0], [-6.291, -5.448, 0.0], [-2.995, 1.689, 40.573]], "species": ["Si", "Si", "Si", "Ta", "Si", "Si", "Ta", "Si", "Ta", "Ta", "Ta", "Si", "Si", "Si", "Si", "Si", "N", "N", "N", "N", "N", "N", "N", "Ga", "Ga", "Ga", "Ga", "Ga", "Ga", "Ga", "N", "N", "N", "N", "N", "N", "N", "Al", "Al", "Al", "Al", "Al", "Al", "Al", "N", "N", "N", "N", "N", "N", "N", "Ga", "Ga", "Ga", "Ga", "Ga", "Ga", "Ga", "N", "N", "N", "N", "N", "N", "N", "Al", "Al", "Al", "Al", "Al", "Al", "Al", "N", "N", "N", "N", "N", "N", "N", "Ga", "Ga", "Ga", "Ga", "Ga", "Ga", "Ga", "N", "N", "N", "N", "N", "N", "N", "Al", "Al", "Al", "Al", "Al", "Al", "Al", "N", "N", "N", "N", "N", "N", "N", "Ga", "Ga", "Ga", "Ga", "Ga", "Ga", "Ga", "Al", "N", "N", "N", "N", "N", "N", "Al", "Al", "Al", "Al", "Al", "Al", "N", "N", "N", "N", "N", "Si", "Si", "Ta", "N", "Si", "Si", "Ta", "Ta", "Si", "Si", "Si", "Si", "Ta", "Si", "Ta", "Ta", "Si", "Si", "Ta", "Ta", "Ta", "Si", "Si", "Si", "Si", "Si", "Si", "Ta", "Ta", "Ta", "Si", "Si", "Si", "Si", "Si", "Si", "Si", "Si", "Si", "Ta", "Ta", "Ta", "Si", "Si", "Si", "Ta", "Ta", "Ta", "Si", "Si", "Si", "Si", "Si", "Si", "Ta", "Ta", "Ta", "Si", "Si", "Si", "Si", "Si", "Si"], "cartesian_positions_angstrom": [[-5.365, -3.47, -14.716], [-4.397, 3.853, -14.692], [-3.705, 1.094, -14.637], [-1.76, 3.004, -14.601], [-6.02, -0.709, -14.544], [-1.206, 0.2, -14.501], [-3.257, -1.591, -14.47], [-2.204, 5.73, -14.435], [-6.42, 2.006, -14.427], [-4.259, 2.513, -12.57], [-5.238, -2.291, -12.559], [-3.546, 5.063, -12.521], [-6.081, -4.935, -12.354], [-5.818, 0.28, -12.287], [-3.421, 0.039, -12.275], [-1.561, 2.149, -12.235], [-3.17, 5.44, -10.738], [-7.815, 2.739, -10.591], [-6.313, 0.057, -10.554], [-4.754, -2.683, -10.518], [-1.568, 2.664, -10.492], [-4.691, 2.713, -10.498], [-3.146, -0.052, -10.474], [-1.602, 4.54, -9.962], [-1.53, -0.941, -9.94], [-4.741, 4.554, -9.903], [-6.277, 1.856, -9.83], [-4.741, -0.908, -9.785], [-6.264, -3.636, -9.778], [-3.155, 1.783, -9.776], [-1.578, 4.539, -7.984], [-1.558, -0.92, -7.967], [-4.715, 4.551, -7.943], [-6.296, 1.822, -7.899], [-4.728, -0.902, -7.873], [-6.288, -3.64, -7.867], [-3.142, 1.807, -7.867], [-3.141, 5.445, -7.338], [-4.72, 2.734, -7.307], [-6.309, 0.003, -7.311], [-1.572, 2.736, -7.306], [-3.132, -0.014, -7.303], [-4.709, -2.726, -7.294], [-1.58, 8.16, -7.297], [-4.715, -2.725, -5.427], [-6.299, 0.001, -5.439], [-3.14, -0.006, -5.433], [-4.721, 2.728, -5.435], [-0.007, -0.003, -5.43], [-1.573, 2.734, -5.435], [-3.144, 5.447, -5.457], [-6.293, -3.631, -4.749], [-1.577, 4.545, -4.746], [-4.721, -0.906, -4.751], [-6.292, 1.818, -4.749], [-1.574, -0.915, -4.745], [-3.145, 1.817, -4.753], [-4.713, 4.542, -4.748], [-6.291, -3.632, -2.798], [-1.573, 4.54, -2.798], [-4.718, -0.908, -2.798], [-6.291, 1.816, -2.798], [-1.573, -0.908, -2.798], [-3.145, 1.816, -2.798], [-4.718, 4.54, -2.798], [-4.718, -2.724, -2.226], [-6.291, 0.0, -2.226], [-3.145, 0.0, -2.226], [-4.718, 2.724, -2.226], [0.0, 0.0, -2.226], [-1.573, 2.724, -2.226], [-3.145, 5.448, -2.226], [-4.718, -2.724, -0.334], [-6.291, 0.0, -0.334], [-3.145, 0.0, -0.334], [-4.718, 2.724, -0.334], [0.0, 0.0, -0.334], [-1.573, 2.724, -0.334], [-3.145, 5.448, -0.334], [-6.291, -3.632, 0.334], [-1.573, 4.54, 0.334], [-4.718, -0.908, 0.334], [-6.291, 1.816, 0.334], [-1.573, -0.908, 0.334], [-3.145, 1.816, 0.334], [-4.718, 4.54, 0.334], [-6.291, -3.632, 2.3], [-1.573, 4.54, 2.3], [-4.718, -0.908, 2.3], [-6.291, 1.816, 2.3], [-1.573, -0.908, 2.3], [-3.145, 1.816, 2.3], [-4.718, 4.54, 2.3], [-4.718, -2.724, 2.872], [-6.291, 0.0, 2.872], [-3.145, 0.0, 2.872], [-4.718, 2.724, 2.872], [0.0, 0.0, 2.872], [-1.573, 2.724, 2.872], [-3.145, 5.448, 2.872], [-4.715, -2.715, 4.791], [-6.27, 0.003, 4.779], [-3.159, -0.004, 4.788], [-4.732, 2.728, 4.79], [-0.004, -0.014, 4.764], [-1.582, 2.729, 4.774], [-3.138, 5.45, 4.776], [-6.297, -3.646, 5.376], [-1.55, 4.555, 5.405], [-4.723, -0.907, 5.455], [-6.305, 1.809, 5.435], [-1.579, -0.905, 5.411], [-3.155, 1.816, 5.404], [-4.707, 4.549, 5.416], [-0.048, -0.002, 7.998], [-1.514, 4.567, 7.373], [-6.317, -3.661, 7.33], [-6.32, 1.808, 7.431], [-1.594, -0.906, 7.393], [-4.688, 4.558, 7.406], [-3.154, 1.814, 7.405], [-6.27, 0.029, 8.092], [-1.57, 2.752, 7.843], [-3.087, 5.457, 7.924], [-4.74, 2.73, 7.906], [-3.123, 0.016, 7.981], [-4.741, -2.805, 7.927], [-4.713, -0.922, 7.546], [-2.667, 5.452, 9.776], [-1.472, 2.878, 9.754], [-4.805, 2.76, 9.75], [-5.052, -3.178, 9.786], [-0.374, 1.615, 10.313], [-1.405, 4.492, 10.525], [-4.729, -1.425, 10.846], [-6.228, -0.116, 10.131], [-2.616, 0.084, 10.684], [-5.859, 3.679, 10.754], [-1.694, 7.345, 10.819], [-3.277, 2.603, 10.898], [-3.872, 5.863, 10.97], [-5.81, -2.608, 12.855], [-2.041, 3.719, 12.878], [-6.744, 2.78, 12.898], [-6.345, 0.103, 12.848], [-3.627, -0.771, 13.028], [-1.517, 1.012, 12.932], [-4.73, 4.606, 12.967], [-2.692, 6.481, 12.995], [-4.282, 1.855, 13.053], [-5.483, -3.984, 15.081], [-2.356, 5.066, 15.093], [-3.924, 0.544, 15.177], [-1.345, -0.369, 15.135], [-4.496, 3.22, 15.128], [-6.077, -1.298, 15.07], [-3.348, -2.131, 15.127], [-6.502, 1.477, 15.11], [-1.76, 2.4, 15.118], [-4.711, -1.716, 17.285], [-1.564, 7.352, 17.294], [-3.136, 2.809, 17.29], [-0.517, 1.978, 17.283], [-3.664, 5.601, 17.295], [-5.263, 1.073, 17.314], [-5.759, 3.664, 17.296], [-1.024, 4.565, 17.285], [-2.586, 0.022, 17.32], [-5.818, -2.607, 19.468], [-2.676, 6.469, 19.475], [-4.244, 1.927, 19.472], [-1.558, 1.0, 19.471], [-4.711, 4.633, 19.469], [-6.286, 0.089, 19.476], [-6.747, 2.794, 19.478], [-2.026, 3.705, 19.466], [-3.603, -0.835, 19.474], [-5.492, -3.993, 21.655], [-2.347, 5.08, 21.651], [-3.916, 0.549, 21.654], [-1.35, -0.403, 21.655], [-4.502, 3.229, 21.63], [-6.059, -1.321, 21.647], [-3.343, -2.128, 21.645], [-6.489, 1.497, 21.657], [-1.765, 2.416, 21.632], [-4.686, -1.706, 23.826], [-1.564, 7.341, 23.825], [-3.149, 2.805, 23.784], [-0.566, 1.928, 23.828], [-3.671, 5.613, 23.811], [-5.24, 1.063, 23.846], [-5.729, 3.671, 23.807], [-0.993, 4.594, 23.829], [-2.574, 0.043, 23.856]]}, "structure_relaxed_in_r2scan": {"lattice_angstrom": [[-1.573, 8.172, 0.0], [-6.291, -5.448, 0.0], [-3.036, 1.786, 40.625]], "species": ["Si", "Si", "Si", "Ta", "Si", "Si", "Ta", "Si", "Ta", "Ta", "Ta", "Si", "Si", "Si", "Si", "Si", "N", "N", "N", "N", "N", "N", "N", "Ga", "Ga", "Ga", "Ga", "Ga", "Ga", "Ga", "N", "N", "N", "N", "N", "N", "N", "Al", "Al", "Al", "Al", "Al", "Al", "Al", "N", "N", "N", "N", "N", "N", "N", "Ga", "Ga", "Ga", "Ga", "Ga", "Ga", "Ga", "N", "N", "N", "N", "N", "N", "N", "Al", "Al", "Al", "Al", "Al", "Al", "Al", "N", "N", "N", "N", "N", "N", "N", "Ga", "Ga", "Ga", "Ga", "Ga", "Ga", "Ga", "N", "N", "N", "N", "N", "N", "N", "Al", "Al", "Al", "Al", "Al", "Al", "Al", "N", "N", "N", "N", "N", "N", "N", "Ga", "Ga", "Ga", "Ga", "Ga", "Ga", "Ga", "Al", "N", "N", "N", "N", "N", "N", "Al", "Al", "Al", "Al", "Al", "Al", "N", "N", "N", "N", "N", "Si", "Si", "Ta", "N", "Si", "Si", "Ta", "Ta", "Si", "Si", "Si", "Si", "Ta", "Si", "Ta", "Ta", "Si", "Si", "Ta", "Ta", "Ta", "Si", "Si", "Si", "Si", "Si", "Si", "Ta", "Ta", "Ta", "Si", "Si", "Si", "Si", "Si", "Si", "Si", "Si", "Si", "Ta", "Ta", "Ta", "Si", "Si", "Si", "Ta", "Ta", "Ta", "Si", "Si", "Si", "Si", "Si", "Si", "Ta", "Ta", "Ta", "Si", "Si", "Si", "Si", "Si", "Si"], "cartesian_positions_angstrom": [[-5.337, -3.497, -14.681], [-4.429, 3.839, -14.658], [-3.688, 1.08, -14.623], [-1.721, 2.982, -14.62], [-6.002, -0.727, -14.57], [-1.209, 0.156, -14.439], [-3.291, -1.611, -14.461], [-2.187, 5.724, -14.42], [-6.428, 1.979, -14.426], [-4.237, 2.486, -12.583], [-5.313, -2.271, -12.566], [-3.459, 4.971, -12.514], [-6.074, -4.914, -12.366], [-5.863, 0.262, -12.294], [-3.453, 0.024, -12.279], [-1.561, 2.202, -12.221], [-3.15, 5.432, -10.7], [-7.821, 2.745, -10.577], [-6.303, 0.061, -10.502], [-4.749, -2.683, -10.489], [-1.568, 2.661, -10.439], [-4.695, 2.709, -10.456], [-3.146, -0.056, -10.458], [-1.59, 4.536, -9.952], [-1.53, -0.941, -9.955], [-4.735, 4.548, -9.921], [-6.279, 1.857, -9.826], [-4.735, -0.912, -9.786], [-6.254, -3.639, -9.786], [-3.162, 1.779, -9.784], [-1.578, 4.541, -7.953], [-1.559, -0.916, -7.95], [-4.715, 4.552, -7.921], [-6.298, 1.829, -7.872], [-4.73, -0.901, -7.849], [-6.285, -3.64, -7.85], [-3.144, 1.803, -7.848], [-3.143, 5.448, -7.344], [-4.718, 2.737, -7.316], [-6.308, 0.007, -7.315], [-1.572, 2.734, -7.316], [-3.132, -0.015, -7.31], [-4.707, -2.727, -7.302], [-1.582, 8.163, -7.301], [-4.714, -2.726, -5.414], [-6.298, 0.001, -5.423], [-3.139, -0.007, -5.42], [-4.718, 2.728, -5.422], [-0.008, -0.003, -5.414], [-1.571, 2.732, -5.425], [-3.143, 5.448, -5.443], [-6.292, -3.631, -4.758], [-1.576, 4.543, -4.755], [-4.72, -0.907, -4.76], [-6.291, 1.818, -4.758], [-1.573, -0.916, -4.752], [-3.144, 1.816, -4.763], [-4.712, 4.541, -4.757], [-6.291, -3.632, -2.798], [-1.573, 4.54, -2.798], [-4.718, -0.908, -2.798], [-6.291, 1.816, -2.798], [-1.573, -0.908, -2.798], [-3.145, 1.816, -2.798], [-4.718, 4.54, -2.798], [-4.718, -2.724, -2.226], [-6.291, 0.0, -2.226], [-3.145, 0.0, -2.226], [-4.718, 2.724, -2.226], [0.0, 0.0, -2.226], [-1.573, 2.724, -2.226], [-3.145, 5.448, -2.226], [-4.718, -2.724, -0.334], [-6.291, 0.0, -0.334], [-3.145, 0.0, -0.334], [-4.718, 2.724, -0.334], [0.0, 0.0, -0.334], [-1.573, 2.724, -0.334], [-3.145, 5.448, -0.334], [-6.291, -3.632, 0.334], [-1.573, 4.54, 0.334], [-4.718, -0.908, 0.334], [-6.291, 1.816, 0.334], [-1.573, -0.908, 0.334], [-3.145, 1.816, 0.334], [-4.718, 4.54, 0.334], [-6.291, -3.632, 2.3], [-1.573, 4.54, 2.3], [-4.718, -0.908, 2.3], [-6.291, 1.816, 2.3], [-1.573, -0.908, 2.3], [-3.145, 1.816, 2.3], [-4.718, 4.54, 2.3], [-4.718, -2.724, 2.872], [-6.291, 0.0, 2.872], [-3.145, 0.0, 2.872], [-4.718, 2.724, 2.872], [0.0, 0.0, 2.872], [-1.573, 2.724, 2.872], [-3.145, 5.448, 2.872], [-4.718, -2.723, 4.772], [-6.269, -0.005, 4.761], [-3.151, -0.001, 4.769], [-4.722, 2.727, 4.771], [-0.003, -0.013, 4.75], [-1.58, 2.722, 4.758], [-3.138, 5.446, 4.759], [-6.3, -3.649, 5.408], [-1.553, 4.546, 5.413], [-4.711, -0.913, 5.463], [-6.301, 1.808, 5.433], [-1.576, -0.909, 5.426], [-3.15, 1.813, 5.43], [-4.71, 4.547, 5.432], [-0.031, -0.02, 8.039], [-1.528, 4.555, 7.353], [-6.32, -3.658, 7.343], [-6.304, 1.81, 7.38], [-1.591, -0.918, 7.374], [-4.698, 4.553, 7.402], [-3.148, 1.821, 7.409], [-6.262, 0.022, 8.039], [-1.565, 2.752, 7.907], [-3.09, 5.452, 7.94], [-4.746, 2.723, 7.934], [-3.11, 0.01, 8.003], [-4.748, -2.793, 7.952], [-4.692, -0.928, 7.469], [-2.699, 5.462, 9.795], [-1.5, 2.93, 9.813], [-4.85, 2.79, 9.76], [-5.099, -3.14, 9.79], [-0.412, 1.701, 10.474], [-1.368, 4.595, 10.574], [-4.781, -1.353, 10.854], [-6.205, -0.142, 9.948], [-2.664, 0.152, 10.676], [-5.892, 3.734, 10.738], [-1.73, 7.398, 10.828], [-3.314, 2.734, 10.944], [-3.941, 5.934, 10.935], [-5.889, -2.535, 12.877], [-2.099, 3.79, 12.943], [-6.782, 2.84, 12.91], [-6.377, 0.164, 12.892], [-3.642, -0.698, 13.013], [-1.595, 1.091, 12.963], [-4.768, 4.673, 12.979], [-2.771, 6.554, 12.987], [-4.331, 1.93, 13.06], [-5.534, -3.918, 15.103], [-2.385, 5.152, 15.124], [-3.961, 0.614, 15.195], [-1.371, -0.308, 15.138], [-4.527, 3.284, 15.162], [-6.107, -1.243, 15.096], [-3.405, -2.053, 15.143], [-6.559, 1.555, 15.117], [-1.815, 2.484, 15.144], [-4.756, -1.644, 17.332], [-1.605, 7.42, 17.331], [-3.171, 2.88, 17.344], [-0.56, 2.049, 17.314], [-3.711, 5.679, 17.326], [-5.293, 1.148, 17.343], [-5.796, 3.726, 17.321], [-1.073, 4.63, 17.32], [-2.633, 0.085, 17.344], [-5.86, -2.54, 19.505], [-2.716, 6.54, 19.513], [-4.288, 1.998, 19.506], [-1.596, 1.068, 19.516], [-4.751, 4.7, 19.511], [-6.319, 0.156, 19.512], [-6.785, 2.857, 19.512], [-2.057, 3.771, 19.509], [-3.632, -0.775, 19.509], [-5.536, -3.923, 21.689], [-2.383, 5.15, 21.69], [-3.955, 0.614, 21.671], [-1.406, -0.342, 21.703], [-4.539, 3.274, 21.674], [-6.101, -1.26, 21.696], [-3.386, -2.047, 21.684], [-6.506, 1.569, 21.7], [-1.81, 2.486, 21.691], [-4.715, -1.658, 23.902], [-1.591, 7.409, 23.863], [-3.203, 2.886, 23.856], [-0.587, 1.985, 23.888], [-3.705, 5.699, 23.858], [-5.26, 1.106, 23.903], [-5.776, 3.732, 23.868], [-1.048, 4.673, 23.883], [-2.64, 0.116, 23.904]]}}], "notes_on_the_results": {"notes": ["in cells 1 and 2 the two interfaces together hold much more N than the semiconductor's formula gives, as the search could add and remove atoms; a real contact with less N to draw on could have another barrier", "the search could add or remove atoms at the chemical potentials given, as if from a reservoir, and the interface energy includes what that gained; had the two crystals been their only source, with pure elements left over or the alloy's proportions shifted, the same cells would give 2.19 J/m², or less if those elements reacted in turn"]}, "run_times": ["structure search with the learned potential PET-MAD, 2 runs (195 to 197 atoms): 846 to 949 s each on 16 vCPUs (AMD EPYC).", "r²SCAN relaxation in our DFT code, 2 runs (195 to 197 atoms): 246 to 286 s each on 16 vCPUs (AMD EPYC).", "r²SCAN single point in our DFT code (197 atoms): 1,248 s on 16 vCPUs (AMD EPYC).", "r²SCAN single point in our DFT code (195 atoms): 214 s on 16 vCPUs (AMD EPYC)."]}